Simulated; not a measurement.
{"formula": "CaMgAg", "space_group": "P-62m", "property": "optical response and colour of a metal", "method": {"name": "r²SCAN", "program": "dft", "known_error": "In our tests on 21 metals, its reflectance near 633 nm missed the measured one by 4 percentage points in the median, but by 19 to 28 in copper, TiN and AuAl₂, and in an earlier test by 38 in VN."}, "notes": ["The spectrum is that of independent particles, without local fields or spin–orbit coupling. The free electrons' damping isn't calculated, but taken as 0.1 eV. The transitions between bands are smeared by 0.1 eV, and their lifetimes, which would smooth peaks and dips, are left out.", "A reflectance is a flat surface's at normal incidence, and the colour is that of its mirror reflection in daylight. They and ε are means over polarisations. The film is free-standing and has that mean ε, and the sunlight is AM1.5G. The sphere is far smaller than the wavelength, and a value for a range is a mean over photon energy.", "r²SCAN puts the filled d bands of Ag too high, so any transitions from them begin too low, in a true metal by some tenths of an eV.", "The lowest plasmon is taken as the first energy at which ε₁ rises through zero with an ε₂ under 2, or under 5 if that zero is sharp. The strongest peak of energy loss can lie far higher. Over 8 eV ε₁ often grazes zero, so the plasmon can be many eV wide, and another zero could have counted. Its energy hasn't been tested against measurement."], "caution": "The crystal's structure or ground state is in some doubt; see the notes after the results.", "values": {"unscreened_plasma_energy_of_free_electrons_eV": 4.78, "least_unscreened_plasma_energy_over_polarisations_eV": 4.62, "polarisation_of_plasmon_and_onset": "none, as they are those of the mean ε", "lowest_plasmon_eV": 9.03, "interband_onset_eV": null, "reflectance_percent": {"450 nm": 70, "550 nm": 74, "633 nm": 82, "650 nm": 83}, "permittivity_at_633_nm": {"ε1": -13, "ε2": 5.7}, "interband_ε2": {"0.5 eV": 88, "0.75 eV": 39, "1 eV": 30, "1.25 eV": 21, "1.5 eV": 11, "2 eV": 5.2, "3 eV": 3.3, "5 eV": 2.3}, "plasmonic_quality_−ε1/ε2_at_633_nm": 2.4, "colour_CIELAB": {"L*": 90, "a*": 3, "b*": 4, "C*": 5}, "sunlight_absorbed_by_an_opaque_piece_percent": 19, "daylight_through_a_10_nm_film_percent": 47, "width_of_hyperbolic_range_eV": 0.0, "absorption_of_a_small_sphere_in_water_um2_per_um3": {"400 to 700 nm": 34, "700 to 1350 nm": 2.6}, "mean_interband_ε2_from_800_to_2500_nm": 33}, "structure": {"cell": {"a": 7.651, "c": 4.414}, "sites": [["Ca", "3f", 0.4118, 0, 0], ["Mg", "3g", 0.7574, 0, 0.5], ["Ag", "1a", 0, 0, 0], ["Ag", "2d", "1/3", "2/3", 0.5]], "relaxed_in": "r²SCAN", "starting_structure": "a calculated one from the Open Quantum Materials Database"}, "ground_state": {"method": "r²SCAN", "program": "dft", "energy_above_hull_meV_per_atom": 9, "magnetic_order": "none"}, "notes_on_the_results": {"notes": ["The free electrons' plasma energy is 4.78 eV (4.6 across c and 5.1 along c). The mean ε₁ first rises through zero at 4.95 eV, but with an ε₂ of 2.3 that is too damped to count as a plasmon. With such a loss a zero counts only if its width is under a fifth of its energy, and this one's width is 2.17 eV. The lowest zero that is sharp, or has little loss, is the plasmon at 9.03 eV.", "Up to 8 eV, the mean ε₂ of the transitions between bands has a local peak of 3.6 at 5.6 eV. It is already over 1 at 0.3 eV, the lowest energy that is looked at, so no onset is given. A clear window, in which it stays under 1 just above the plasmon, is looked for only where the plasmon lies under 5 eV.", "At 633 nm, depending on the polarisation, it reflects 83% across c and 80% along c, a contrast of 3 points.", "Between 0.5 and 5 eV, a small sphere of it in water absorbs with its most prominent peak at 3.88 eV, where its cross-section for each volume is 180 μm² per μm³ and ε is −2.8 + 1.8i for the polarisation that absorbs most. The sphere's plasmon needs ε₁ near −3.5 and a small ε₂.", "From 5.34 eV to 5.48 eV, ε₁ is negative for one polarisation and positive for another, and that is the widest of several such stretches. But to count as hyperbolic it has to be larger in size than ε₂ in both, and no such range is 0.05 eV wide. Within that stretch it comes nearest at 5.40 eV, where ε is 0.20 + 3.3i across c and −0.21 + 3.9i along c.", "The remaining notes are on the crystal's structure and ground state.", "The crystal lies 9 meV per atom above another structure of this formula, one from OQMD in space group Pnma."]}, "run_times": {"this_property": ["r²SCAN single point with independent-particle optics (9 atoms, 360 k-points, 140 bands, k·p interpolation between the k-points): 2.9 min on 4 vCPUs (Intel Xeon)."]}}